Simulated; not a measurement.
{"formula": "Na2CaPuO4", "space_group": "P2/m", "property": "magnetic ground state among collinear orders", "method": {"name": "r²SCAN", "program": "dft", "known_error": "On compounds of Ce, Yb and the actinides in our tests, it told rightly whether a magnet has a net moment or is an antiferromagnet in 29 of 41, and gave moments to 30 of 43 that have no magnetic order."}, "notes": ["The moments are spins alone, and a site's is that within a sphere whose radius is about 0.4 of its atom's shortest bond.", "A label such as O1 counts that element's sites, in the structure's order.", "The values with spin–orbit coupling rest on a further run, with no atom moved and the spins started along c. All the others leave it out. A small change in an actinide's spin doesn't show that the coupling matters little.", "A partly filled 5f shell has several states in r²SCAN, and a calculation can end in one that is up to 0.1 eV per atom above the lowest, with another gap and another ranking of the magnetic orders.", "The moments on plutonium are the spins alone, without the orbital moment, which opposes the spin and is usually as large or larger. The real moments on plutonium, and their order, may be quite different, or they may vanish.", "r²SCAN puts the filled 5f levels of plutonium too high and the empty ones too low, so the real gap may be much wider than r²SCAN's, as it was by 1.5 to 2 eV in our tests of three dioxides.", "With spin–orbit coupling a gap in r²SCAN is usually too narrow, so it needn't be nearer the real one than the gap without."], "caution": "Some of these results are doubtful; see the notes after them.", "structure": {"cell": {"a": 5.8, "b": 3.467, "c": 5.891, "beta": 109.11}, "sites": [["Na", "1a", 0, 0, 0], ["Na", "1f", 0, 0.5, 0.5], ["Ca", "1e", 0.5, 0.5, 0], ["Pu", "1g", 0.5, 0, 0.5], ["O", "2m", 0.2875, 0, 0.7421], ["O", "2n", 0.2816, 0.5, 0.2735]], "relaxed_in": "r²SCAN", "starting_structure": "a calculated one from the Alexandria database"}, "values": {"magnetic_order": "antiferromagnetic", "kind_of_order_is_decided_in_this_method": true, "net_moment_μB_per_formula_unit": 0.0, "site_moments_μB": {"Pu": [3.5, -3.5], "O1": [0.05, -0.05]}, "with_spin_orbit": {"sizes_of_spin_moments_μB": {"Pu": 3.34}}, "without_it_on_the_same_k_points": {"sizes_of_spin_moments_μB": {"Pu": 3.5}}, "list_of_orders": [{"order": "the ground state's order (spins opposed in all of the Pu–Pu pairs at 3.47 Å, all at 5.80 Å and all at 5.89 Å)", "energy_meV_per_magnetic_atom": -15.2}, {"order": "spins opposed in all of the Pu–Pu pairs at 3.47 Å, none at 5.80 Å and all at 5.89 Å", "energy_meV_per_magnetic_atom": -14.9}, {"order": "spins opposed in all of the Pu–Pu pairs at 3.47 Å, all at 5.80 Å and none at 5.89 Å", "energy_meV_per_magnetic_atom": -14.7}, {"order": "spins opposed in all of the Pu–Pu pairs at 3.47 Å, none at 5.80 Å and none at 5.89 Å", "energy_meV_per_magnetic_atom": -14.3}, {"order": "parallel spins", "energy_meV_per_magnetic_atom": 0}]}, "ground_state": {"method": "r²SCAN", "program": "dft", "energy_above_hull_meV_per_atom": 3}, "notes_on_the_results": {"notes": ["By their coarse meshes of k-points, the list's energies can be several meV off.", "Spins are opposed in all of the Pu–Pu pairs at 3.47 Å. The spins form alternating (1 1 −1) layers, 2.8 Å apart.", "This is the lowest state found from nine collinear starts. The list's distances and energies, per Pu, are from rougher runs with fewer k-points, on the structure relaxed from parallel spins. With the two compared states relaxed and with the full k-points, this state lies 15.5 meV per Pu below parallel spins. The list leaves out further states, from −6.5 up."]}}